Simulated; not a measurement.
{"formula": "AgAsS2", "space_group": "C2/c", "property": "spin–orbit splittings at the band edges", "method": {"name": "r²SCAN with spin–orbit coupling", "program": "dft", "known_error": "In our tests on 11 semiconductors with no atom heavier than tellurium, r²SCAN's split-off energies were typically 5% under the measured ones (in Carrier and Wei, arXiv:cond-mat/0403409), while its gaps are usually too narrow, and its spin splittings have had only one test against measurement (Sakano et al., arXiv:1205.3005)."}, "notes": ["The bands, and so the gap, were made self-consistent with spin–orbit coupling, with no atom moved.", "The crystal has an inversion, which with time reversal keeps every level twofold, so no band's spins are split.", "Coordinates of k are in the reciprocal axes of the conventional cell.", "The remaining notes are on the crystal's structure and ground state.", "A crystal with this formula and space group has been made, but this one began from another, predicted structure, and needn't have the same arrangement of atoms.", "r²SCAN puts Cu's and Ag's filled d levels too high, so such a compound's gap is typically 0.6 to 1.1 eV too narrow, and can close."], "structure": {"cell": {"a": 12.725, "b": 4.518, "c": 12.698, "beta": 93.53}, "sites": [["Ag", "4a", 0, 0, 0], ["Ag", "4e", 0, 0.421, 0.25], ["As", "8f", 0.2309, 0.067, 0.8612], ["S", "8f", 0.1012, 0.36, 0.9116], ["S", "8f", 0.1548, 0.077, 0.198]], "relaxed_in": "r²SCAN", "starting_structure": "a calculated one from the Open Quantum Materials Database"}, "values": {"r²SCAN_gap_without_the_coupling_eV": 1.8, "r²SCAN_gap_with_the_coupling_eV": 1.78, "valence_top_at": "near k = (0, 0.32, 0)", "conduction_bottom_at": "near k = (0.9, 0.19, 0.1)", "valence_spin_splitting_meV": 0, "valence_spin_splitting_coefficient_α_eV_Å": 0, "conduction_spin_splitting_meV": 0, "conduction_spin_splitting_coefficient_α_eV_Å": 0}, "measured": ["Measured on AgAsS2 (phase not stated): band gap 1.95 eV.", "Measured on AgAsS2 (phase not stated): band gap 2.08 eV (295 K, indirect, polarization perpendicular to crystal axis, indirect absorption edge)."], "ground_state": {"method": "r²SCAN", "program": "dft", "energy_above_hull_meV_per_atom": 0, "magnetic_order": "none"}, "notes_on_the_results": {"notes": ["Without the coupling, neither edge is a threefold level that lies clear of the other bands, so no split-off energy is given."]}, "run_times": {"this_property": ["r²SCAN+SOC single point with band energies (16 atoms, 24 k-points, with a search for the band edges over many further k-points): 33 s on 16 vCPUs (AMD EPYC)."]}}